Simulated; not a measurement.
{"formula": "Co3Rh5", "space_group": "Cmmm", "property": "electric field gradients and quadrupole couplings", "method": {"name": "r²SCAN", "program": "dft", "known_error": "In our tests on 74 crystals, none a known magnet or with a U, 83 quadrupole couplings lay typically 10% from the measured ones, but small ones can be far off, and in four salts with nearly degenerate d orbitals Fe's Mössbauer splittings were mostly 1.6 to 3 times too large."}, "notes": ["The gradients are for atoms at rest. Vzz is the tensor's principal value of largest size. A coupling is the size of eQVzz/h, for the isotope's tabulated quadrupole moment Q (Stone, IAEA, INDC(NDS)-0833, 2021). A site's number counts its element's sites in the structure's order.", "The gradients are those of the magnetic state, whose order, uneven filling of the orbitals or slight distortion can give a site a gradient or an asymmetry that the structure's symmetry forbids. Where it makes a site's atoms differ, the largest is given. An NQR line leaves out the hyperfine field of that order, which would split it.", "The remaining notes are on the crystal's structure and ground state.", "r²SCAN puts the magnetic metals Cr, Fe and Co too low in energy beside many of their compounds, so one that has been made can seem unstable, most of all where that element is among its competing phases.", "r²SCAN can give a metal moments that are too large, or that the real one lacks, and can choose the wrong order."], "caution": "Some of these results are doubtful; see the notes after them.", "values": {"sites": {"Co1": {"Vzz_1e21_V_per_m2": 2.29, "asymmetry": 0.36, "Vzz_axis": "along a", "isotope": "59Co", "quadrupole_coupling_size_MHz": 23.3, "highest_NQR_line_MHz": 4.93}, "Co2": {"Vzz_1e21_V_per_m2": 0.54, "asymmetry": 0.01, "Vzz_axis": "along a", "isotope": "59Co", "quadrupole_coupling_size_MHz": 5.48, "highest_NQR_line_MHz": 1.17}, "Rh1": {"Vzz_1e21_V_per_m2": 1.41, "asymmetry": 0.41}, "Rh2": {"Vzz_1e21_V_per_m2": 0.87, "asymmetry": 0.18}, "Rh3": {"Vzz_1e21_V_per_m2": 0.87, "asymmetry": 0.91}}}, "structure": {"cell": {"a": 7.371, "b": 7.553, "c": 3.736}, "sites": [["Co", "2a", 0, 0, 0], ["Co", "4j", 0, 0.2485, 0.5], ["Rh", "2b", 0.5, 0, 0], ["Rh", "4e", 0.25, 0.25, 0], ["Rh", "4h", 0.2424, 0, 0.5]], "relaxed_in": "r²SCAN", "starting_structure": "a calculated one from the Alexandria database"}, "ground_state": {"method": "r²SCAN", "program": "dft", "energy_above_hull_meV_per_atom": 57, "magnetic_order": "ferromagnetic"}, "notes_on_the_results": {"notes": ["By Löwdin's projections, Co1's d orbitals hold 7.60 electrons, and dxy + dx²−y² − (dxz + dyz)/2 − dz² is +0.10, with z along the axis of Vzz; Co2's d orbitals hold 7.56 electrons, and dxy + dx²−y² − (dxz + dyz)/2 − dz² is +0.04, with z along the axis of Vzz. These counts move charge from anions to cations, so they compare only between sites with like neighbours, and to about 0.03 electron. A positive imbalance makes Vzz more positive, but uneven p orbitals, which aren't counted, often outweigh it.", "At Rh1, Rh2 and Rh3, a coarser mesh of k-points may change the gradient by up to a quarter, or by 0.04 × 10²¹ V/m² where it is small.", "Where the asymmetry is near 1, Vzz's sign and axis say little.", "The remaining notes are on the crystal's structure and ground state.", "The ground state leaves out spin–orbit coupling, which is strong on Rh, and can change or remove the moments, and with them the order and any gap."]}, "run_times": {"this_property": ["r²SCAN single point with electric field gradients, 2 runs (8 atoms, spin-polarised): 87 s (1,728 k-points) and 3.0 min (3,630 k-points) on 16 vCPUs (Intel Xeon).", "r²SCAN single point (8 atoms, 900 k-points, spin-polarised): 27 s on 16 vCPUs (AMD EPYC).", "Together these used 78 vCPU-minutes."]}}